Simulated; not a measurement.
{"series": "the step X–Y + H₂ → X–H + H–Y (X and Y are the bond's own atoms), at the bonds of one interface in a stack of Al₂O₃ on 4H-SiC(0001), at interface 1, the Si face, (0001), of 4H-SiC under Al₂O₃", "what_changes": "the bond", "about": "These values are gathered from the members' own records, and the series may have further members that aren't given here. A pair of members is compared in the methods that have both. The methods disagree on it if two put it in opposite orders, each by more than any stated margin, and it's otherwise too close to tell if one is within that margin. Signs are counted likewise. A percentage is null where the mean size is within the margin. Agreement between methods doesn't show that they're right.", "quantities": [{"quantity": "the barrier from the start, in eV", "methods_and_checks": ["Plane-wave PAW DFT, with waves that fade out about a cutoff of 510 eV and end at 561, the one k-point (¼, ¼, ¼) and 0.01 eV of Gaussian smearing. A learned potential proposed each route, and r²SCAN and HSE06 each relaxed its ends and its elastic band, unless a member's note says otherwise. The other hybrids are single points on HSE06's path, and the other functionals on r²SCAN's. Each member has its own lowest route, so the partner atoms can differ, as well as what the series changes. A route has a start and an end. Each is this route's own local minimum, with the reactants or the products side by side, and their lowest form can lie well under it. Against 10 measured activation energies of H₂'s reaction with dangling bonds and of the H's loss, with zero-point terms, HSE06 was 0.35 eV off on average (16% of their size). That missed our marks, but beat predicting no change between like cases. The others' mean misses were: HISS 0.36 eV (17%), r²SCAN 0.39 eV (18%). At the Si and Ge of a channel, its barriers counted from H₂ in the gas were on average 0.33 eV too low (21%), and its energies to free an H atom 0.48 eV too high (18%). Some of the measured barriers count from H₂ dissolved in the oxide, which could move that first error by 0.1 eV (6%) either way. Those are all in Si, SiGe, SiC or SiO₂, and no other material's, passivant's or step's energy was checked. On Al₂O₃ on 4H-SiC(0001): The disorder of so small a cell leaves a built-in field of about 0.9 V/nm in the film, in HSE06, which shifts its levels with depth."], "members": [{"member": "one of the stack's own Al–O bonds, at Al175–O164, 1.3 Å into the amorphous Al₂O₃ from interface 1, the Si face, (0001), of 4H-SiC under Al₂O₃", "note": "In HSE06 and r²SCAN no part of the molecule ends on the bond's own Al175.", "HSE06": 1.24, "HISS": 1.38, "r²SCAN": 1.23, "r²SCAN+rVV10": 1.21, "RPBE": 1.14}, {"member": "one of the stack's own Si–O bonds, at Si149–O164, 0.0 Å into the amorphous Al₂O₃ from interface 1, the Si face, (0001), of 4H-SiC under Al₂O₃", "note": "The two paths differ in whether O156–Al248 changes, so some of the functionals' spread may come from that.", "HSE06": 2.31, "HISS": 2.49, "r²SCAN": 2.44, "r²SCAN+rVV10": 2.44, "RPBE": 2.2}], "agreement": {"margin": 0.05, "all methods": {"on_each_member's_sign": {"agree": 2, "disagree": 0}, "on_each_pair's_order": {"agree": 1, "disagree": 0}}, "HISS against HSE06": {"on_each_member's_sign": {"agree": 2, "disagree": 0}, "on_each_pair's_order": {"agree": 1, "disagree": 0}, "mean_difference": 0.16, "mean_absolute_difference_as_percent_of_the_mean_size": 9.0, "mean_absolute_difference_in_changes_between_members_as_percent_of_their_mean_size": 3.7}, "r²SCAN against HSE06": {"on_each_member's_sign": {"agree": 2, "disagree": 0}, "on_each_pair's_order": {"agree": 1, "disagree": 0}, "mean_difference": 0.06, "mean_absolute_difference_as_percent_of_the_mean_size": 3.9, "mean_absolute_difference_in_changes_between_members_as_percent_of_their_mean_size": 13.1}, "r²SCAN+rVV10 against HSE06": {"on_each_member's_sign": {"agree": 2, "disagree": 0}, "on_each_pair's_order": {"agree": 1, "disagree": 0}, "mean_difference": 0.05, "mean_absolute_difference_as_percent_of_the_mean_size": 4.5, "mean_absolute_difference_in_changes_between_members_as_percent_of_their_mean_size": 15.0}, "RPBE against HSE06": {"on_each_member's_sign": {"agree": 2, "disagree": 0}, "on_each_pair's_order": {"agree": 1, "disagree": 0}, "mean_difference": -0.105, "mean_absolute_difference_as_percent_of_the_mean_size": 5.9, "mean_absolute_difference_in_changes_between_members_as_percent_of_their_mean_size": 0.9}}}, {"quantity": "the reverse barrier, in eV", "methods_and_checks": ["Plane-wave PAW DFT, with waves that fade out about a cutoff of 510 eV and end at 561, the one k-point (¼, ¼, ¼) and 0.01 eV of Gaussian smearing. A learned potential proposed each route, and r²SCAN and HSE06 each relaxed its ends and its elastic band, unless a member's note says otherwise. The other hybrids are single points on HSE06's path, and the other functionals on r²SCAN's. Each member has its own lowest route, so the partner atoms can differ, as well as what the series changes. A route has a start and an end. Each is this route's own local minimum, with the reactants or the products side by side, and their lowest form can lie well under it. Against 10 measured activation energies of H₂'s reaction with dangling bonds and of the H's loss, with zero-point terms, HSE06 was 0.35 eV off on average (16% of their size). That missed our marks, but beat predicting no change between like cases. The others' mean misses were: HISS 0.36 eV (17%), r²SCAN 0.39 eV (18%). At the Si and Ge of a channel, its barriers counted from H₂ in the gas were on average 0.33 eV too low (21%), and its energies to free an H atom 0.48 eV too high (18%). Some of the measured barriers count from H₂ dissolved in the oxide, which could move that first error by 0.1 eV (6%) either way. Those are all in Si, SiGe, SiC or SiO₂, and no other material's, passivant's or step's energy was checked. On Al₂O₃ on 4H-SiC(0001): The disorder of so small a cell leaves a built-in field of about 0.9 V/nm in the film, in HSE06, which shifts its levels with depth."], "members": [{"member": "one of the stack's own Al–O bonds, at Al175–O164, 1.3 Å into the amorphous Al₂O₃ from interface 1, the Si face, (0001), of 4H-SiC under Al₂O₃", "note": "In HSE06 and r²SCAN no part of the molecule ends on the bond's own Al175.", "HSE06": 0.43, "HISS": 0.5, "r²SCAN": 0.35, "r²SCAN+rVV10": 0.34, "RPBE": 0.3}, {"member": "one of the stack's own Si–O bonds, at Si149–O164, 0.0 Å into the amorphous Al₂O₃ from interface 1, the Si face, (0001), of 4H-SiC under Al₂O₃", "note": "The two paths differ in whether O156–Al248 changes, so some of the functionals' spread may come from that.", "HSE06": 1.15, "HISS": 1.35, "r²SCAN": 1.18, "r²SCAN+rVV10": 1.16, "RPBE": 0.97}], "agreement": {"margin": 0.05, "all methods": {"on_each_member's_sign": {"agree": 2, "disagree": 0}, "on_each_pair's_order": {"agree": 1, "disagree": 0}}, "HISS against HSE06": {"on_each_member's_sign": {"agree": 2, "disagree": 0}, "on_each_pair's_order": {"agree": 1, "disagree": 0}, "mean_difference": 0.135, "mean_absolute_difference_as_percent_of_the_mean_size": 17.1, "mean_absolute_difference_in_changes_between_members_as_percent_of_their_mean_size": 18.1}, "r²SCAN against HSE06": {"on_each_member's_sign": {"agree": 2, "disagree": 0}, "on_each_pair's_order": {"agree": 1, "disagree": 0}, "mean_difference": -0.025, "mean_absolute_difference_as_percent_of_the_mean_size": 7.0, "mean_absolute_difference_in_changes_between_members_as_percent_of_their_mean_size": 15.3}, "r²SCAN+rVV10 against HSE06": {"on_each_member's_sign": {"agree": 2, "disagree": 0}, "on_each_pair's_order": {"agree": 1, "disagree": 0}, "mean_difference": -0.04, "mean_absolute_difference_as_percent_of_the_mean_size": 6.3, "mean_absolute_difference_in_changes_between_members_as_percent_of_their_mean_size": 13.9}, "RPBE against HSE06": {"on_each_member's_sign": {"agree": 2, "disagree": 0}, "on_each_pair's_order": {"agree": 1, "disagree": 0}, "mean_difference": -0.155, "mean_absolute_difference_as_percent_of_the_mean_size": 19.6, "mean_absolute_difference_in_changes_between_members_as_percent_of_their_mean_size": 6.9}}}, {"quantity": "the reaction energy, in eV", "methods_and_checks": ["Plane-wave PAW DFT, with waves that fade out about a cutoff of 510 eV and end at 561, the one k-point (¼, ¼, ¼) and 0.01 eV of Gaussian smearing. A learned potential proposed each route, and r²SCAN and HSE06 each relaxed its ends and its elastic band, unless a member's note says otherwise. The other hybrids are single points on HSE06's path, and the other functionals on r²SCAN's. Each member has its own lowest route, so the partner atoms can differ, as well as what the series changes. A route has a start and an end. Each is this route's own local minimum, with the reactants or the products side by side, and their lowest form can lie well under it. Against 10 measured activation energies of H₂'s reaction with dangling bonds and of the H's loss, with zero-point terms, HSE06 was 0.35 eV off on average (16% of their size). That missed our marks, but beat predicting no change between like cases. The others' mean misses were: HISS 0.36 eV (17%), r²SCAN 0.39 eV (18%). At the Si and Ge of a channel, its barriers counted from H₂ in the gas were on average 0.33 eV too low (21%), and its energies to free an H atom 0.48 eV too high (18%). Some of the measured barriers count from H₂ dissolved in the oxide, which could move that first error by 0.1 eV (6%) either way. Those are all in Si, SiGe, SiC or SiO₂, and no other material's, passivant's or step's energy was checked. On Al₂O₃ on 4H-SiC(0001): The disorder of so small a cell leaves a built-in field of about 0.9 V/nm in the film, in HSE06, which shifts its levels with depth."], "members": [{"member": "one of the stack's own Al–O bonds, at Al175–O164, 1.3 Å into the amorphous Al₂O₃ from interface 1, the Si face, (0001), of 4H-SiC under Al₂O₃", "note": "In HSE06 and r²SCAN no part of the molecule ends on the bond's own Al175.", "HSE06": 0.82, "HISS": 0.88, "r²SCAN": 0.88, "r²SCAN+rVV10": 0.86, "RPBE": 0.84}, {"member": "one of the stack's own Si–O bonds, at Si149–O164, 0.0 Å into the amorphous Al₂O₃ from interface 1, the Si face, (0001), of 4H-SiC under Al₂O₃", "note": "The two paths differ in whether O156–Al248 changes, so some of the functionals' spread may come from that.", "HSE06": 1.17, "HISS": 1.14, "r²SCAN": 1.26, "r²SCAN+rVV10": 1.27, "RPBE": 1.23}], "agreement": {"margin": 0.05, "all methods": {"on_each_member's_sign": {"agree": 2, "disagree": 0}, "on_each_pair's_order": {"agree": 1, "disagree": 0}}, "HISS against HSE06": {"on_each_member's_sign": {"agree": 2, "disagree": 0}, "on_each_pair's_order": {"agree": 1, "disagree": 0}, "mean_difference": 0.015, "mean_absolute_difference_as_percent_of_the_mean_size": 4.5, "mean_absolute_difference_in_changes_between_members_as_percent_of_their_mean_size": 25.7}, "r²SCAN against HSE06": {"on_each_member's_sign": {"agree": 2, "disagree": 0}, "on_each_pair's_order": {"agree": 1, "disagree": 0}, "mean_difference": 0.075, "mean_absolute_difference_as_percent_of_the_mean_size": 7.5, "mean_absolute_difference_in_changes_between_members_as_percent_of_their_mean_size": 8.6}, "r²SCAN+rVV10 against HSE06": {"on_each_member's_sign": {"agree": 2, "disagree": 0}, "on_each_pair's_order": {"agree": 1, "disagree": 0}, "mean_difference": 0.07, "mean_absolute_difference_as_percent_of_the_mean_size": 7.0, "mean_absolute_difference_in_changes_between_members_as_percent_of_their_mean_size": 17.1}, "RPBE against HSE06": {"on_each_member's_sign": {"agree": 2, "disagree": 0}, "on_each_pair's_order": {"agree": 1, "disagree": 0}, "mean_difference": 0.04, "mean_absolute_difference_as_percent_of_the_mean_size": 4.0, "mean_absolute_difference_in_changes_between_members_as_percent_of_their_mean_size": 11.4}}}, {"quantity": "the top's height over the separated reactants, with the site neutral, any molecule in the gas and any carrier at the band edge of 4H-SiC, in eV", "methods_and_checks": ["Plane-wave PAW DFT, with waves that fade out about a cutoff of 510 eV and end at 561, the one k-point (¼, ¼, ¼) and 0.01 eV of Gaussian smearing. A learned potential proposed each route, and r²SCAN and HSE06 each relaxed its ends and its elastic band, unless a member's note says otherwise. The other hybrids are single points on HSE06's path, and the other functionals on r²SCAN's. Each member has its own lowest route, so the partner atoms can differ, as well as what the series changes. A route has a start and an end. Each is this route's own local minimum, with the reactants or the products side by side, and their lowest form can lie well under it. Against 10 measured activation energies of H₂'s reaction with dangling bonds and of the H's loss, with zero-point terms, HSE06 was 0.35 eV off on average (16% of their size). That missed our marks, but beat predicting no change between like cases. The others' mean misses were: HISS 0.36 eV (17%), r²SCAN 0.39 eV (18%). At the Si and Ge of a channel, its barriers counted from H₂ in the gas were on average 0.33 eV too low (21%), and its energies to free an H atom 0.48 eV too high (18%). Some of the measured barriers count from H₂ dissolved in the oxide, which could move that first error by 0.1 eV (6%) either way. Those are all in Si, SiGe, SiC or SiO₂, and no other material's, passivant's or step's energy was checked. On Al₂O₃ on 4H-SiC(0001): The disorder of so small a cell leaves a built-in field of about 0.9 V/nm in the film, in HSE06, which shifts its levels with depth."], "members": [{"member": "one of the stack's own Al–O bonds, at Al175–O164, 1.3 Å into the amorphous Al₂O₃ from interface 1, the Si face, (0001), of 4H-SiC under Al₂O₃", "note": "In HSE06 and r²SCAN no part of the molecule ends on the bond's own Al175.", "HSE06": 1.87, "HISS": 1.94, "r²SCAN": 1.82, "r²SCAN+rVV10": 1.68, "RPBE": 2.21}, {"member": "one of the stack's own Si–O bonds, at Si149–O164, 0.0 Å into the amorphous Al₂O₃ from interface 1, the Si face, (0001), of 4H-SiC under Al₂O₃", "note": "The two paths differ in whether O156–Al248 changes, so some of the functionals' spread may come from that.", "HSE06": 2.94, "HISS": 3.04, "r²SCAN": 3.03, "r²SCAN+rVV10": 2.91, "RPBE": 3.27}], "agreement": {"margin": 0.05, "all methods": {"on_each_member's_sign": {"agree": 2, "disagree": 0}, "on_each_pair's_order": {"agree": 1, "disagree": 0}}, "HISS against HSE06": {"on_each_member's_sign": {"agree": 2, "disagree": 0}, "on_each_pair's_order": {"agree": 1, "disagree": 0}, "mean_difference": 0.085, "mean_absolute_difference_as_percent_of_the_mean_size": 3.5, "mean_absolute_difference_in_changes_between_members_as_percent_of_their_mean_size": 2.8}, "r²SCAN against HSE06": {"on_each_member's_sign": {"agree": 2, "disagree": 0}, "on_each_pair's_order": {"agree": 1, "disagree": 0}, "mean_difference": 0.02, "mean_absolute_difference_as_percent_of_the_mean_size": 2.9, "mean_absolute_difference_in_changes_between_members_as_percent_of_their_mean_size": 13.1}, "r²SCAN+rVV10 against HSE06": {"on_each_member's_sign": {"agree": 2, "disagree": 0}, "on_each_pair's_order": {"agree": 1, "disagree": 0}, "mean_difference": -0.11, "mean_absolute_difference_as_percent_of_the_mean_size": 4.6, "mean_absolute_difference_in_changes_between_members_as_percent_of_their_mean_size": 15.0}, "RPBE against HSE06": {"on_each_member's_sign": {"agree": 2, "disagree": 0}, "on_each_pair's_order": {"agree": 1, "disagree": 0}, "mean_difference": 0.335, "mean_absolute_difference_as_percent_of_the_mean_size": 13.9, "mean_absolute_difference_in_changes_between_members_as_percent_of_their_mean_size": 0.9}}}]}